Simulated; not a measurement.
{"formula": "Mg3Pt12Sn", "space_group": "P4/mmm", "property": "orbital make-up of the electronic states", "method": {"name": "r²SCAN, with Löwdin's projections of the states", "program": "our DFT code", "known_error": "In our tests on 61 crystals, our DFT code and VASP agreed within 0.05 eV on a centre and 1 point on a share nine times in ten, but another choice of orbitals often changes a share by 10 to 60% of itself, and typically moves a centre by 0.1 eV, or by 0.3 for an early metal's d and 0.7 for a metal's p."}, "notes": ["Our DFT code projects the states on free atoms' orbitals, made orthogonal by Löwdin's method, and our own script averages over energy, so counts and shares are approximate.", "A shell's centre is the mean energy of the middle 80% of its filled states, over all its element's atoms, and its marks are the means around their 10% and 90% points. Its count includes its share of the bonds, so a formally empty shell has one too.", "Energies are from the Fermi level, and states are counted down to −12 eV, or −17 for Sn 5s and Sn 5p. A shell may have gaps between its marks, so its centre is a mean and needn't be a level. Weight in a distant band can pull a mark far out, and the centre too.", "Densities of states are of both spins, and are converged to about 5%, except beside narrow peaks and in dips. Those at the Fermi level are averaged over about 0.1 eV, so beside a steep edge they take in its tail.", "The rest of the states lies in shells that aren't named, such as most elements' outer s, or in no orbital, as between the atoms. Most metals' empty p shells aren't projected on, so their neighbours' counts and shares take in part of that weight.", "These states are calculated without spin–orbit coupling, which would split Pt 5d and Sn 5p."], "structure": {"cell": {"a": 3.949, "c": 15.837}, "sites": [["Mg", "1a", 0, 0, 0], ["Mg", "2g", 0, 0, 0.2463], ["Pt", "1c", 0.5, 0.5, 0], ["Pt", "1d", 0.5, 0.5, 0.5], ["Pt", "2h", 0.5, 0.5, 0.2469], ["Pt", "4i", 0, 0.5, 0.1233], ["Pt", "4i", 0, 0.5, 0.3697], ["Sn", "1b", 0, 0, 0.5]], "relaxed_in": "r²SCAN", "starting_structure": "a calculated one from the Alexandria database"}, "values": {"filled_shells": {"Pt 5d": {"electrons_per_atom": 9.1, "centre_eV": -3.31, "lower_mark_eV": -5.6, "upper_mark_eV": -1.1}, "Sn 5s": {"electrons_per_atom": 1.5, "centre_eV": -7.78, "lower_mark_eV": -10.7, "upper_mark_eV": -0.8}, "Sn 5p": {"electrons_per_atom": 2.5, "centre_eV": -5.22, "lower_mark_eV": -7.7, "upper_mark_eV": -1.6}}, "states_at_the_fermi_level_per_eV_per_atom": 0.79, "mean_states_per_eV_per_atom_in_ranges_from_the_fermi_level": {"−1.5 to 0 eV": 0.86, "−0.3 to 0 eV": 0.79, "0 to 0.3 eV": 0.68, "0 to 1.5 eV": 0.3}, "shares_at_the_fermi_level_percent": {"Pt 5d": 82, "Sn 5p": 1, "the rest": 17}, "states_at_the_fermi_level_per_eV_per_atom_of_its_element": {"Pt 5d": 0.87, "Sn 5s": 0.047, "Sn 5p": 0.12}}, "ground_state": {"method": "r²SCAN", "program": "our DFT code", "energy_above_hull_meV_per_atom": 2, "magnetic_order": "none"}, "notes_on_the_results": {"notes": ["Within 1.5 eV of the Fermi level the density of states, per eV and atom and averaged over about 0.1 eV, is highest (1.70) at the lower end of that range. Within 1.5 eV of the Fermi level it is lowest (0.10) at +1.00 eV."]}, "run_times": {"this_property": ["Our DFT code, r²SCAN single point with density of states (16 atoms, 243 k-points, 1,445-point k-mesh for the density of states): 47 s on 16 vCPUs (Intel Xeon)."]}}